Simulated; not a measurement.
{"formula": "ZnRh2Te4", "space_group": "Fd-3m", "property": "orbital make-up of the electronic states", "method": {"name": "r²SCAN+rVV10, with Löwdin's projections of the states", "program": "our DFT code", "known_error": "In our tests on 61 crystals, our DFT code and VASP agreed within 0.05 eV on a centre and 1 point on a share nine times in ten, but another choice of orbitals often changes a share by 10 to 60% of itself, and typically moves a centre by 0.1 eV, or by 0.3 for an early metal's d and 0.7 for a metal's p."}, "notes": ["Our DFT code projects the states on free atoms' orbitals, made orthogonal by Löwdin's method, and our own script averages over energy, so counts and shares are approximate.", "A shell's centre is the mean energy of the middle 80% of its filled states, over all its element's atoms, and its marks are the means around their 10% and 90% points. Its count includes its share of the bonds, so a formally empty shell has one too.", "In our tests against measurement (in arXiv:1505.05245 and arXiv:2007.11150), r²SCAN put the d states of Zn and Cd 1.6 to 3.2 eV too high.", "Energies are from the valence-band top, and states are counted down to −12 eV, or −17 for Zn 3d, Te 5s and Te 5p. A shell may have gaps between its marks, so its centre is a mean and needn't be a level. Weight in a distant band can pull a mark far out, and the centre too.", "The shares of the highest filled and the lowest empty state are means over any states that are degenerate with them. Those within 0.3 eV can differ, since a flatter band nearby can outweigh that state.", "The rest of the states lies in shells that aren't named, such as most elements' outer s, or in no orbital, as between the atoms. Most metals' empty p shells aren't projected on, so their neighbours' counts and shares take in part of that weight.", "These states are calculated without spin–orbit coupling, which would split Te 5p, and could mix or swap the make-up of the band edges.", "The remaining notes are on the crystal's structure and ground state.", "With spin–orbit coupling a gap in r²SCAN+rVV10 is usually too narrow, so it needn't be nearer the real one than the gap without."], "caution": "The crystal's structure or ground state is in some doubt; see the notes after the results.", "values": {"filled_shells": {"Zn 3d": {"electrons_per_atom": 10.0, "centre_eV": -7.72, "lower_mark_eV": -7.8, "upper_mark_eV": -7.6}, "Rh 4d": {"electrons_per_atom": 8.3, "centre_eV": -2.93, "lower_mark_eV": -5.0, "upper_mark_eV": -1.4}, "Te 5s": {"electrons_per_atom": 1.8, "centre_eV": -11.85, "lower_mark_eV": -12.8, "upper_mark_eV": -8.8}, "Te 5p": {"electrons_per_atom": 4.3, "centre_eV": -3.49, "lower_mark_eV": -5.8, "upper_mark_eV": -0.9}}, "shares_within_0.3_eV_of_the_valence_band_top_percent": {"Te 5p": 83, "Rh 4d": 12, "Zn 3d": 1, "the rest": 3}, "shares_within_0.3_eV_of_the_conduction_band_bottom_percent": {"Rh 4d": 44, "Te 5p": 33, "Te 5s": 9, "the rest": 14}, "shares_of_the_highest_filled_state_percent": {"Te 5p": 96, "Zn 3d": 1, "Te 5s": 1, "the rest": 3}, "shares_of_the_lowest_empty_state_percent": {"Rh 4d": 45, "Te 5p": 37, "Te 5s": 7, "the rest": 12}}, "structure": {"origin_choice": 2, "cell": {"a": 11.166}, "sites": [["Zn", "8a", 0.125, 0.125, 0.125], ["Rh", "16d", 0.5, 0.5, 0.5], ["Te", "32e", 0.263, 0.263, 0.263]], "relaxed_in": "r²SCAN+rVV10", "starting_structure": "a calculated one from the Open Quantum Materials Database"}, "ground_state": {"method": "r²SCAN+rVV10", "program": "our DFT code", "energy_above_hull_meV_per_atom": 52, "magnetic_order": "none"}, "notes_on_the_results": {"notes": ["The remaining notes are on the crystal's structure and ground state.", "In r²SCAN+rVV10, a gap as narrow as this crystal's is often half the real one, or less.", "Spin–orbit coupling takes the ground state's density of states at the Fermi level from 0.00 to 0.22 per eV per atom."]}, "run_times": {"this_property": ["Our DFT code, r²SCAN+rVV10 single point with density of states (14 atoms, 5×5×5 k-mesh, 9×9×9 k-mesh for the density of states): 19 s on 16 vCPUs (AMD EPYC)."]}}